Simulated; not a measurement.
{"formula": "Mn2FeSi", "space_group": "F-43m", "property": "surface energy and work function", "of": {"face": "(1 1 0)", "termination": "Mn2FeSi, with Mn2FeSi at 2.00 Å beneath it as cut"}, "method": {"name": "r²SCAN on a slab", "program": "dft", "known_error": "In our r²SCAN tests on four faces of Fe and Ni, work functions were 0.25 to 1.0 eV too low, and Fe's mean surface energy matched measurement; other magnets' are untested."}, "notes": ["Those differ slightly, which adds to the error of any difference between the runs, and can by itself fail a check.", "The slab was started in the crystal's magnetic order, and no other was tried at the face.", "The surface stress is rough: in our test on one face of a metal, it went from 0.8 to 1.9 N/m with the mesh and the thickness.", "The moments are sizes, for each element's outermost atoms, however deep those lie. Each is within a sphere whose radius is about 0.4 of its atom's shortest bond, so a change in that bond at the face changes the value by that alone.", "The cut breaks 26.6 Mn–Fe (2.45 to 2.83 Å), 26.6 Mn–Si (2.45 to 2.83 Å), 8.9 Fe–Si (2.45 Å) and 8.9 Mn–Mn (2.45 Å) bonds per nm², for the two new faces together.", "The slab is bare and stoichiometric. A learned potential (PET-OMat) chose its cut and starting positions, from which r²SCAN relaxed it. A reconstruction may have been missed, and no other thickness was tried.", "The remaining notes are on the crystal's structure and ground state.", "r²SCAN puts the magnetic metals Cr, Fe and Co too low in energy beside many of their compounds, so one that has been made can seem unstable, most of all where that element is among its competing phases.", "r²SCAN can give a metal moments that are too large, or that the real one lacks, and can choose the wrong order."], "caution": "The crystal's structure or ground state is in some doubt; see the notes after the results.", "structure": {"cell": {"a": 5.653}, "sites": [["Mn", "4a", 0, 0, 0], ["Mn", "4c", 0.25, 0.25, 0.25], ["Fe", "4b", 0.5, 0.5, 0.5], ["Si", "4d", 0.75, 0.75, 0.75]], "relaxed_in": "r²SCAN", "starting_structure": "a calculated one from the Open Quantum Materials Database", "slab": {"atoms": 24, "thickness_A": 12.0, "surface_cell": {"a": 4.0, "b": 5.65, "gamma": 90.0}}}, "values": {"surface_energy_J_per_m2": 2.07, "work_function_eV": 4.74, "tensile_surface_stress_averaged_over_directions_N_per_m": 0.0, "outer_atoms_move_out_from_slab_middle_A": {"Mn": {"least": 0.08, "greatest": 0.19}, "Fe": 0.06, "Si": 0.0}, "moment_within_spheres_of_topmost_atoms_μB": {"Mn": 3.5, "Fe": 1.9}, "their_moment_within_spheres_in_the_crystal_μB": {"Mn": {"least": 2.07, "greatest": 2.96}, "Fe": 1.11}}, "ground_state": {"method": "r²SCAN", "program": "dft", "energy_above_hull_meV_per_atom": 53, "magnetic_order": "ferrimagnetic"}, "notes_on_the_results": {"notes": ["The remaining notes are on the crystal's structure and ground state.", "Learned potentials relaxed some other structures of this formula and put them higher, and DFT didn't calculate them, so one may still be lower."]}, "run_times": {"this_property": ["The learned potential PET-OMat, first guess at the structure, which DFT may not use (4 atoms): 8 s on 4 vCPUs (Intel Xeon).", "The learned potential PET-OMat, screening and relaxations of candidate slabs, 3 runs (at most 96 atoms): from 20 s (1 face) to 56 s (7 faces) on 16 vCPUs, summing to 99 s.", "r²SCAN relaxation in a fixed cell, 2 runs (spin-polarised, cell with vacuum, 5 steps): 65 s (16 atoms, 100 k-points) and 77 s (24 atoms, 70 k-points) on 16 vCPUs.", "r²SCAN single point (24 atoms, 140 k-points, spin-polarised, cell with vacuum): 1.9 min on 16 vCPUs (AMD EPYC).", "r²SCAN single point, 3 runs (spin-polarised): from 57 s (4 atoms, 3,920 k-points) to 3.0 min (16 atoms, 196 k-points, cell with vacuum) on 4 vCPUs, summing to 5.0 min.", "r²SCAN single point (4 atoms, 4,620 k-points, spin-polarised): 6.6 min on 4 vCPUs (Intel Xeon 6975P-C).", "r²SCAN relaxation in a fixed cell (16 atoms, 100 k-points, spin-polarised, cell with vacuum, 5 steps): 36 s on 16 vCPUs (Intel Xeon).", "r²SCAN single point (16 atoms, 196 k-points, spin-polarised, cell with vacuum): 33 s on 16 vCPUs (Intel Xeon).", "Together these used 2.7 vCPU-hours.", "These runs were for 3 cuts of its faces together."]}}